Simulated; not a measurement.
{"fragment": "CH2CN", "formula": "C2H2N", "face": "RuAl(110)", "about": "Part of a network of reactions for the thermal atomic layer deposition of RuAl on itself. The slab was cut from the crystal at rev-vdW-DF2's lattice (a = 2.993 Å), and is 6.3 Å thick, with its lowest 50% of atoms held and Al and Ru outermost. In rev-vdW-DF2 its surface energy is 42% above that of the lowest face that was tried, (100), at chemical potentials midway between those of the film's equilibria with its two neighbouring solids. In rev-vdW-DF2's tests of this slab with Cl, CO and an adatom, a finer k-mesh than the energies' moved an energy of adsorption by up to 0.007 eV (0.4%), a wider cell (where the site was the same) by 0.01 eV (0.6%), and more held layers by 0.05 eV (2.7%), where the percentages are of those energies' mean size. The clean slab has no moment in rev-vdW-DF2, but r²SCAN+rVV10 has a magnetic state that is 1 meV an atom lower, which isn't used.", "method": "Plane-wave PAW DFT. rev-vdW-DF2 made the structures and vibrations, from starts that learned potentials proposed, and r²SCAN+rVV10, optB88-vdW and RPBE are single points on those structures. optB88-vdW is close kin to rev-vdW-DF2, so their agreement shows little, and RPBE has no dispersion, so it binds large fragments too weakly. A star marks what is adsorbed. Each fragment is alone in its cell on a clean face, where a film that grows is crowded and rough. Energies are electronic, with no zero-point energy unless they say so. The slab is Al32Ru32, with its lowest 32 atoms held, in a cell of 1.01 nm² by 22.5 Å, with a dipole correction. Its k-mesh is 2×2 shifted for structures and 3×3 for energies, which are extrapolated from a Gaussian smearing of 0.2 eV. Each energy had a search for lower electronic states. rev-vdW-DF2's also tested for a magnet, and the other methods have spin only where it found one. Free molecules and solids were relaxed in rev-vdW-DF2 too, in cells and meshes of their own, and each method has one cutoff for them and the slab. Atoms count as bonded within 1.22 times the sum of their covalent radii plus 0.1 Å, and hollows of different stacking aren't told apart. Wavenumbers are with the slab held still, so by the reduced mass the stretch of a bond to one of its atoms is too low, by up to about half where that atom is much the lighter.", "search": "The learned potential PET-MAD relaxed 112 starts, which were made by docking it at random sites. It then tried 64 changes to the lowest. Another learned potential relaxed 144 more starts. DFT relaxed 5 of the proposed structures.", "known_errors": ["Against 9 binding energies of H, O and small molecules on Ru, Rh and Ir, derived from measurements, the mean absolute error was 0.33 eV (29% of the mean size) in rev-vdW-DF2, 0.49 (43%) in r²SCAN+rVV10, 0.33 (29%) in optB88-vdW and 0.29 (25%) in RPBE. In rev-vdW-DF2, all of them were too strong. RPBE's error is mostly that of NH₃ and two alkanes, which it binds too weakly or not at all. In rev-vdW-DF2, 7 differences between them of over 0.2 eV (0.61 on average) were 25% off, and 100% had the right sign. So rev-vdW-DF2 missed our pass mark (0.2 eV and 25%, with differences under 50% off and 85% right in sign). Trends between faces are barely tested. No measured case had a halogen, a precursor or a large ligand, or was on Mo or a compound.", "A random 75 early fragments were searched again, about three times as hard and from another seed. In rev-vdW-DF2 that found a state over 0.1 eV lower (3% of a mean formation energy) in 6 of them, by at most 0.8 eV. The larger ones among them had had about 50 to 65 starts on PET-MAD, where later ones have 112."], "formation_energy_eV": {"reaction": "2 CH4(g) + NH3(g) → CH2CN* + 4.5 H2(g)", "rev-vdW-DF2": 2.31, "r²SCAN+rVV10": 2.52, "optB88-vdW": 2.33, "RPBE": 3.41, "range": "1.10 eV, 42% of their mean size (0.21 eV without RPBE)", "signs": "agree"}, "in_rev-vdW-DF2": {"bonded": "C to 1 Ru; C to 2 Ru; N to 1 Al and 2 Ru", "bonds_to_the_slab_Å": {"C1–Ru(s)": [2.33], "C4–Ru(s)": [2.09, 2.14], "N5–Al(s)": [1.87], "N5–Ru(s)": [2.1, 2.22]}, "own_bonds_Å": {"C1–H2": 1.09, "C1–H3": 1.09, "C1–C4": 1.42, "C4–N5": 1.32}, "bader_charge_e": -1.23, "bader_charges_e": {"C1": -0.13, "H2": 0.04, "H3": 0.07, "C4": 0.17, "N5": -1.38}, "work_function_eV": {"clean": 4.91, "with_it": 4.71}, "d_band_centre_of_the_bonded_atoms_when_clean_eV": -0.83, "largest_move_of_a_slab_atom_Å": 0.22, "wavenumbers_cm-1": "162 205 273 319 376 452 508 697 862 1007 1093 1406 1440 3018 3107", "poses_and_their_eV_above_it_on_the_structures_mesh": [["C to 1 Ru; C to 2 Ru; N to 1 Al and 2 Ru", 0.0], ["C to 1 Ru; C to 1 Al and 2 Ru; N to 2 Al and 1 Ru", 0.19], ["C to 1 Ru; N to 1 Al and 2 Ru", 0.21], ["C to 1 Ru; C to 2 Al and 1 Ru; N to 2 Al and 1 Ru", 0.24]], "structure_Å": "C1 0.00 0.00 2.23; H2 0.88 -0.61 2.45; H3 -0.84 -0.12 2.92; C4 0.17 1.26 1.59; N5 -0.84 2.07 1.28; Ru(s) -0.93 0.18 0.11; Ru(s) 0.83 2.58 0.11; Al(s) -1.99 2.76 -0.02"}, "run_times": ["a search for a fragment's poses with the learned potential PET-MAD (69 atoms): 409 s on 16 vCPUs (Intel Xeon).", "relaxations with a learned potential, and not DFT (69 atoms): 6 s on one shared H100.", "rev-vdW-DF2 relaxation of a slab, 6 runs (64 to 69 atoms): 22 to 135 s each on 16 vCPUs (AMD EPYC, Intel Xeon).", "rev-vdW-DF2 single point on a slab, with a search for lower electronic states, 3 runs (64 to 69 atoms): 40 to 566 s each on 16 vCPUs (Intel Xeon).", "r²SCAN+rVV10 single point on a slab, with a search for lower electronic states, 2 runs (64 to 69 atoms): 60 to 135 s each on 16 vCPUs (AMD EPYC, Intel Xeon).", "optB88-vdW single point on a slab, with a search for lower electronic states, 2 runs (64 to 69 atoms): 61 to 65 s each on 16 vCPUs (Intel Xeon).", "RPBE single point on a slab, with a search for lower electronic states, 2 runs (64 to 69 atoms): 22 to 27 s each on 16 vCPUs (AMD EPYC, Intel Xeon).", "rev-vdW-DF2 force constants of an adsorbate by finite differences in the DFT code (69 atoms): 389 s on 16 vCPUs (Intel Xeon)."]}